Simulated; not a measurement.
{"formula": "CsAgSe4", "space_group": "P2_12_12_1", "property": "effective masses", "method": {"name": "r²SCAN+rVV10 without spin–orbit coupling or phonons, as the bare bands' conductivity masses, averaged over each edge's carriers at 300 K", "program": "The DFT code and BoltzTraP2 26.3.1", "known_error": "In our tests against HSE06 with spin–orbit coupling, r²SCAN's mean masses were 8% off for the electrons of 12 semiconductors and 13% off for the holes of nine, which were mostly too light."}, "notes": ["A carrier's mass is the harmonic mean over directions.", "The distance to the next band is the least at one k-point, among the states within 0.1 eV of the edge.", "Spin–orbit coupling splits a degenerate valence top, and can make the holes' density-of-states mass lighter.", "Coordinates of k are in the reciprocal axes of the conventional cell.", "The remaining notes are on the crystal's structure and ground state.", "r²SCAN+rVV10 puts Cu's and Ag's filled d levels too high, so such a compound's gap is typically 0.6 to 1.1 eV too narrow, and can close."], "structure": {"cell": {"a": 5.807, "b": 9.018, "c": 13.744}, "sites": [["Cs", "4a", 0.1573, 0.0571, 0.3334], ["Ag", "4a", 0.0478, 0.1276, 0.0592], ["Se", "4a", 0.1012, 0.5758, 0.9254], ["Se", "4a", 0.1276, 0.6891, 0.612], ["Se", "4a", 0.1431, 0.3617, 0.8242], ["Se", "4a", 0.21, 0.862, 0.0968]], "relaxed_in": "r²SCAN+rVV10", "starting_structure": "a measured one from the Crystallography Open Database"}, "values": {"electron_mass_mₑ": 1.1, "electron_masses_by_direction_mₑ": {"along a": 0.46, "along c": 2.7, "along b": 5.0}, "electron_density_of_states_mass_mₑ": 2.4, "effective_density_of_conduction_states_at_300_K_per_cm3": 9.1e+19, "conduction_bottom_at": "near k = (0.45, 0, 0)", "distance_to_the_next_conduction_band_eV": 0.0, "hole_mass_mₑ": 2.4, "hole_masses_by_direction_mₑ": {"along a": 1.4, "along c": 2.4, "along b": 8.9}, "hole_density_of_states_mass_mₑ": 3.8, "effective_density_of_valence_states_at_300_K_per_cm3": 1.9e+20, "valence_top_at": "zone-boundary point k = (0.5, 0.5, 0)", "distance_to_the_next_valence_band_eV": 0.0}, "ground_state": {"method": "r²SCAN+rVV10", "program": "dft", "energy_above_hull_meV_per_atom": 0, "magnetic_order": "none"}, "notes_on_the_results": {"notes": ["Two bands meet at the valence top, to within 5 meV."]}, "run_times": {"this_property": ["r²SCAN+rVV10 single point with band energies, 6 runs (24 atoms, 12 k-points): from 22 s (bands at 24 k-points) to 5.9 min (bands at 320 k-points) on 16 vCPUs (AMD EPYC), summing to 17 min.", "r²SCAN+rVV10 single point with band energies (24 atoms, 12 k-points, bands at 1 k-point): 24 s on 4 vCPUs (Intel Xeon).", "BoltzTraP2, band interpolation and Boltzmann transport (24 atoms, 11 bands, 650 irreducible k-points): 16 s on 4 vCPUs (Intel Xeon).", "Together these used 4.7 vCPU-hours."]}}